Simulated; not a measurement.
{"formula": "AgInS2", "space_group": "I-42d", "property": "point defect", "of": {"defect": "Fe on In's site"}, "method": {"name": "HSE06 supercell at one k-point, with the atoms relaxed from where r²SCAN left them after a search in PBEsol, and corrected for its size, with r²SCAN's changes of energy in a larger supercell of 96 atoms", "program": "VASP 6.6.1, with our DFT code for the band gap and the permittivities, and pydefect 0.10.1 for the correction", "known_error": "Twelve levels of V to Ni in five semiconductors, none an oxide or halide, lay 0.2 eV too near the valence band on average and up to 0.75; those tests had no larger supercell and no relaxation in the hybrid."}, "notes": ["Charges from +3 to −3 were calculated, in a supercell of 48 atoms whose images lie 10.9 Å apart. There, at one mean-value k-point, away from Γ, VASP relaxed 34 defect structures with PBEsol, and then, with r²SCAN, the best at each charge that the defect held. A relaxation stops, often at its first step in the second functional, once it is predicted to gain under 4 meV more in the first or 8 meV in the second, and that gain is counted. One that runs out of steps may have up to 50 meV left. The size correction (after Kumagai and Oba) uses a static permittivity of 9.5 to 10.1 by axis.", "Where Fe has a partly filled d or f shell, its levels are less sure, since its starting structures and spins come from semilocal functionals, and a hybrid too can misplace such a shell.", "Only the nearest neighbours are listed, so longer bonds may be left out.", "The remaining notes are on the crystal's structure and ground state.", "r²SCAN puts Cu's and Ag's filled d levels too high, so such a compound's gap is typically 0.6 to 1.1 eV too narrow, and can close."], "values": {"host_band_gap_eV": 1.53, "stable_charges": [0, -1], "transition_levels": [{"charges": "0/-1", "above_valence_band_eV": 0.99, "below_conduction_band_eV": 0.54}], "capture_of_a_carrier": {"charge_before": -1, "captures": "hole", "zero_phonon_line_eV": 0.99, "relaxation_energy_eV": 0.23, "mean_phonon_energy_meV": 38, "huang_rhys_factor": null, "classical_barrier_to_nonradiative_capture_eV": null, "emission_peak_if_radiative_eV": 0.76, "emission_width_at_300_K_eV": 0.28}}, "structure": {"cell": {"a": 5.897, "c": 11.328}, "sites": [["Ag", "4a", 0, 0, 0], ["In", "4b", 0, 0, 0.5], ["S", "8d", 0.2618, 0.25, 0.125]], "relaxed_in": "r²SCAN", "starting_structure": "a measured one from the Crystallography Open Database"}, "ground_state": {"method": "r²SCAN", "program": "our DFT code", "energy_above_hull_meV_per_atom": 0, "magnetic_order": "none"}, "notes_on_the_results": {"notes": ["VASP then relaxed the perfect cell and eight of the defect's structures in HSE06, on the same lattice. The perfect cell's atoms moved by up to 0.02 Å, which gained 0.03 eV, and the defect's structures were given the same moves beforehand. The valence-band top is the perfect cell's highest level, moved by r²SCAN's step from its k-point to the true top. The gap of 1.53 eV is HSE06's by our DFT code on r²SCAN's structure, plus the 0.06 eV by which relaxing widened it at the cell's k-point.", "With r²SCAN, VASP also relaxed the states that are stable or nearly so in a larger supercell, of 96 atoms whose images lie 13.7 Å apart, and corrected them likewise. That changed their energies by −0.08 eV at +1, 0.00 eV at 0 and −0.02 eV at −1. HSE06 wasn't run in that cell, and its energies at those charges are given the same changes.", "As the Fermi level rises through the gap, the defect's charge goes from 0 to −1. (0/−1) lies 0.99 eV above the valence-band top and 0.54 eV below the conduction-band bottom. No positive state was found to be stable in the gap.", "Counting from the valence-band top, the study from r²SCAN's energies, in HSE06's gap of 1.47 eV on r²SCAN's structure, has (0/−1) at 1.39 eV.", "At a charge of −1, with four unpaired electrons and 95% of the atoms' spin on one Fe, it has 4 S at 2.36 Å, where In had 4 S at 2.47 Å. At a charge of 0, with five unpaired electrons and 85% of the atoms' spin on one Fe, it has 4 S at 2.30 Å, where In had 4 S at 2.47 Å.", "In HSE06 some of the charge is in a band at a charge of +3, +2, +1 and −3, so those are left out.", "The defect's own relaxation in HSE06 gained 0.01 eV at 0 and 0.08 eV at −1.", "At a charge of −1 the defect can capture a hole from the valence-band top, which frees 0.99 eV. The atoms then move, by 1.7 amu^½ Å in mass-weighted distance, and give 0.23 eV to phonons, so the emission peaks at 0.76 eV. Of that relaxation, 0.09 eV is the correction for the cell's size, mostly for the ions' polarisation beyond it. The motion and its forces are only those within the cell. By the forces that set off that motion, the phonons' mean energy is 38 meV. That makes the band 0.22 eV wide at half its height in the cold, and 0.28 eV at 300 K. The classical barrier to capture and the Huang–Rhys factor are too sensitive to the small forces that were left on the initial structure to be given. Any error in HSE06's gap passes into these energies. Stiff modes rule the phonons' mean energy, so a Huang–Rhys factor made from it would be a lower bound. This isn't the light of a transition within Fe's own d or f shells, which wasn't calculated. In our one test, HSE06 put the emission of C in GaN 0.6 eV too low.", "At least one of VASP's SCFs in the hybrid diverged. Our script discards such an SCF and tries again, with gentler mixing or else by direct minimisation (ALGO = All), which the inputs here may not show. A retry can fail too, or end in an electronic state that isn't the lowest."]}, "run_times": {"this_property": ["Our DFT code, r²SCAN single point (8 atoms, 75 k-points): 8 s on 4 vCPUs (Intel Xeon).", "Our DFT code, HSE06 single point with band energies (8 atoms, 75 k-points, bands at 2 k-points): 42 s on 16 vCPUs (AMD EPYC).", "Our DFT code, r²SCAN single point with band energies (8 atoms, 5×5×5 k-mesh, bands at 4 k-points): 10 s on 4 vCPUs (AMD EPYC).", "Our DFT code, r²SCAN DFPT Γ-point phonons, permittivity and Born charges with their ground state (8 atoms, 147 k-points, further k-points of its own for the field's response): 46 s on 16 vCPUs (Intel Xeon).", "pydefect, finite-size charge corrections, 50 runs: 1 to 4 s each on 4 vCPUs, summing to 1.9 min.", "Its runs, timed or not, include those on the perfect crystal, and the semilocal search for the defect's structures."]}}